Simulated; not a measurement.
{"formula": "SrTa2O6", "space_group": "Pnma", "property": "relaxed structure and ground state", "method": {"name": "AM05", "program": "VASP 6.6.1", "in_general": "The crystal is relaxed with density functional theory in VASP, a plane-wave PAW code, using AM05, a GGA functional, with spin. DFT starts from a learned potential's guess (PET-MAD or PET-OMat) where that lies near the starting structure, and from the starting structure too where the guess goes far. A few collinear magnetic orders are tried wherever a moment survives, and the relaxation keeps the starting symmetry unless such an order lowers it. All this is at 0 K, for perfectly ordered crystals, without zero-point energy, spin–orbit coupling, a Hubbard U or long-range dispersion forces. VASP gives the energies, forces and stresses, and our own optimiser moves the atoms and the cell, with the stress corrected for the finite cutoff."}, "values": {"volume_Å3_per_atom": 13.14, "density_g_per_cm3": 7.66, "band_gap_eV": 3.32, "least_direct_gap_eV": 3.32, "magnetic_order": "none"}, "structure": {"cell": {"a": 11.058, "b": 7.634, "c": 5.605}, "sites": [["Sr", "4c", 0.041, 0.25, 0.0394], ["Ta", "8d", 0.1418, 0.5043, 0.5358], ["O", "4c", 0.1454, 0.25, 0.4682], ["O", "4c", 0.371, 0.25, 0.1389], ["O", "8d", 0.0235, 0.5339, 0.2806], ["O", "8d", 0.2144, 0.0496, 0.8577]], "relaxed_in": "AM05", "starting_structure": "a measured one from the Crystallography Open Database", "before_relaxation": {"space_group": "Pnma", "cell": {"a": 11.013, "b": 7.632, "c": 5.621}, "sites": [["Sr", "4c", 0.0387, 0.25, 0.0377], ["Ta", "8d", 0.1426, 0.5042, 0.5362], ["O", "4c", 0.143, 0.25, 0.469], ["O", "4c", 0.371, 0.25, 0.141], ["O", "8d", 0.025, 0.533, 0.28], ["O", "8d", 0.215, 0.049, 0.859]]}}, "measured": ["Measured at an unlisted temperature: a = 11.013 Å, b = 7.632 Å and c = 5.621 Å (Zhurnal Neorganicheskoi Khimii 38, 1071, 1993; COD 1534928). The relaxed volume is 0.1% larger. In the measured cell, the relaxed fractional coordinates put every atom within 0.03 Å of its measured place."], "notes_on_the_results": {"notes": ["Relaxed SrTa₂O₆: space group Pnma, 36 atoms in the primitive cell, 13.14 Å³ per atom, 7.66 g/cm³", "Neighbours: Sr has 8 O at 2.54 to 2.67 Å [1 more O at 3.40 Å]. Ta has 6 O at 1.91 to 2.12 Å [TaO₆ octahedron, uneven bonds, angles 78 to 100°]. O1 has 2 Ta at 1.98 Å (158° apart) and 1 Sr at 2.67 Å. O2 has 2 Ta at 1.97 Å (145° apart) and 1 Sr at 2.60 Å. O3 has 2 Ta at 1.95 and 2.12 Å (102° apart) and 2 Sr at 2.54 and 2.56 Å. O4 has 2 Ta at 1.91 and 2.02 Å (140° apart) and 1 Sr at 2.66 Å. The shortest Ta–Ta distance is 3.16 Å, Sr–Ta 3.57 Å and Sr–Sr 3.95 Å.", "Elemental O couldn't be calculated in AM05, so there is no formation energy.", "Magnetism: no moments survive from a start with parallel spins.", "Band gap (AM05): 3.32 eV, direct, at Γ."]}, "run_times": {"this_calculation": ["The learned potential PET-MAD, first guess at the structure, which DFT may not use (36 atoms): 10 s on 4 vCPUs (AMD EPYC).", "VASP, AM05 single point, 2 runs (36 atoms): 10 min (48 k-points) and 25 min (12 k-points, spin-polarised, light settings) on 32 vCPUs.", "The learned potential PET-OMat, finite-difference Hessian to precondition DFT's relaxation (36 atoms): 12 s on 4 vCPUs (Intel Xeon).", "VASP, AM05 relaxation (36 atoms, 12 k-points, 3 steps): 5.4 min on 32 vCPUs (Intel Xeon).", "VASP, AM05 single point with band energies (36 atoms, 24 k-points, bands at 62 k-points): 12 min on 32 vCPUs (AMD EPYC).", "Together these used 28 vCPU-hours."]}}